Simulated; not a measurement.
{"series": "Rh(MeCp)* + O* → Rh(cyclo[C(CH2)CHCHCHCH])* + OH* (MeCp is methylcyclopentadienyl, C6H7), on the clean faces of conductors", "what_changes": "the face", "about": "These values are gathered from the members' own records, and the series may have further members that aren't given here. A pair of members is compared in the methods that have both. The methods disagree on it if two put it in opposite orders, each by more than any stated margin, and it's otherwise too close to tell if one is within that margin. Signs are counted likewise. A percentage is null where the mean size is within the margin. Agreement between methods doesn't show that they're right.", "quantities": [{"quantity": "the reaction's energy, in eV", "methods_and_checks": ["Plane-wave PAW DFT. rev-vdW-DF2 made the structures and vibrations, from starts that learned potentials proposed, and r²SCAN+rVV10, optB88-vdW and RPBE are single points on those structures. optB88-vdW is close kin to rev-vdW-DF2, so their agreement shows little, and RPBE has no dispersion, so it binds large fragments too weakly. A star marks what is adsorbed. Each fragment is alone in its cell on a clean face, where a film that grows is crowded and rough. Energies are electronic, with no zero-point energy unless they say so. Against 9 binding energies of H, O and small molecules on Ru, Rh and Ir, derived from measurements, the mean absolute error was 0.33 eV (29% of the mean size) in rev-vdW-DF2, 0.49 (43%) in r²SCAN+rVV10, 0.33 (29%) in optB88-vdW and 0.29 (25%) in RPBE. In rev-vdW-DF2, all of them were too strong. RPBE's error is mostly that of NH₃ and two alkanes, which it binds too weakly or not at all. In rev-vdW-DF2, 7 differences between them of over 0.2 eV (0.61 on average) were 25% off, and 100% had the right sign. So rev-vdW-DF2 missed our pass mark (0.2 eV and 25%, with differences under 50% off and 85% right in sign). Trends between faces are barely tested. No measured case had a halogen, a precursor or a large ligand, or was on Mo or a compound. In all 26 whole reactions that were checked against tabulated enthalpies (of metal halides, carbonyls and RuO₄), all four methods put the way from the gaseous precursor to the film too far uphill, by a mean 1.6 to 1.9 eV a molecule (47% to 57% of the mean size). Their spread doesn't show this error, and how it's shared among the steps is unknown."], "members": [{"member": "Rh(100)", "note": "Rh(MeCp)* has a ligand that touches its Rh only by another atom than the usual C, which is 3.08 Å away. Rh(MeCp)* has a ring that lies on the slab, and holds its Rh by only one carbon, so it's well on the way to splitting. Rh(cyclo[C(CH2)CHCHCHCH])* has a ring that lies on the slab, and holds its Rh by only one carbon, so it's well on the way to splitting.", "rev-vdW-DF2": -0.48, "r²SCAN+rVV10": -0.47, "optB88-vdW": -0.47, "RPBE": -0.55}, {"member": "Rh(111)", "note": "Rh(cyclo[C(CH2)CHCHCHCH])* has a ring that lies on the slab, and holds its Rh by only one carbon, so it's well on the way to splitting.", "rev-vdW-DF2": 0.04, "r²SCAN+rVV10": -0.15, "optB88-vdW": 0.18, "RPBE": 0.91}, {"member": "Rh(211)", "note": "Rh(MeCp)* has a ring that lies on the slab, and holds its Rh by only one carbon, so it's well on the way to splitting. Rh(cyclo[C(CH2)CHCHCHCH])* has a ring that lies on the slab, and holds its Rh by only one carbon, so it's well on the way to splitting.", "rev-vdW-DF2": -0.48, "r²SCAN+rVV10": -0.59, "optB88-vdW": -0.43, "RPBE": -0.25}], "agreement": {"margin": 0.05, "all methods but RPBE": {"on_each_member's_sign": {"agree": 2, "disagree": 1}, "on_each_pair's_order": {"agree": 2, "disagree": 0, "too_close_to_tell": 1}}, "all methods": {"on_each_member's_sign": {"agree": 2, "disagree": 1}, "on_each_pair's_order": {"agree": 2, "disagree": 1}}, "r²SCAN+rVV10 against rev-vdW-DF2": {"on_each_member's_sign": {"agree": 2, "disagree": 0, "too_close_to_tell": 1}, "on_each_pair's_order": {"agree": 2, "disagree": 0, "too_close_to_tell": 1}, "mean_difference": -0.0967, "mean_absolute_difference_as_percent_of_the_mean_size": 31.0, "mean_absolute_difference_in_changes_between_members_as_percent_of_their_mean_size": 38.5}, "optB88-vdW against rev-vdW-DF2": {"on_each_member's_sign": {"agree": 2, "disagree": 0, "too_close_to_tell": 1}, "on_each_pair's_order": {"agree": 2, "disagree": 0, "too_close_to_tell": 1}, "mean_difference": 0.0667, "mean_absolute_difference_as_percent_of_the_mean_size": 20.0, "mean_absolute_difference_in_changes_between_members_as_percent_of_their_mean_size": 25.0}, "RPBE against rev-vdW-DF2": {"on_each_member's_sign": {"agree": 2, "disagree": 0, "too_close_to_tell": 1}, "on_each_pair's_order": {"agree": 2, "disagree": 0, "too_close_to_tell": 1}, "mean_difference": 0.343, "mean_absolute_difference_as_percent_of_the_mean_size": 117.0, "mean_absolute_difference_in_changes_between_members_as_percent_of_their_mean_size": 180.8}}}, {"quantity": "the barrier, as the rise from the reactants to the highest of them, the top and the products, in eV", "methods_and_checks": ["Plane-wave PAW DFT. rev-vdW-DF2 made the structures and vibrations, from starts that learned potentials proposed, and r²SCAN+rVV10, optB88-vdW and RPBE are single points on those structures. optB88-vdW is close kin to rev-vdW-DF2, so their agreement shows little, and RPBE has no dispersion, so it binds large fragments too weakly. A star marks what is adsorbed. Each fragment is alone in its cell on a clean face, where a film that grows is crowded and rough. Energies are electronic, with no zero-point energy unless they say so. Against 15 barriers of small molecules on Ru, Rh, Ir and NiAl, derived from measurements (three are those of functionals that match molecular beams, one of them RPBE), the mean absolute error was 0.41 eV (46% of the mean size) in rev-vdW-DF2, 0.50 (55%) in r²SCAN+rVV10, 0.35 (39%) in optB88-vdW and 0.16 (18%) in RPBE. On average rev-vdW-DF2 put the 7 from the gas 0.56 eV (77%) too low, the 5 splittings on the surface 0.29 eV (31%) too low and the 3 recombinations 0.28 eV (22%) too high. In rev-vdW-DF2, 29 differences between them of over 0.2 eV (0.87 on average) were 58% off, and 86% had the right sign. So rev-vdW-DF2 missed our pass mark (0.2 eV and 25%, with differences under 50% off and 85% right in sign). RPBE met it. Trends between faces are barely tested. No measured case had a halogen, a precursor or a large ligand, or was on Mo or a silicide. In all 26 whole reactions that were checked against tabulated enthalpies (of metal halides, carbonyls and RuO₄), all four methods put the way from the gaseous precursor to the film too far uphill, by a mean 1.6 to 1.9 eV a molecule (47% to 57% of the mean size). Their spread doesn't show this error, and how it's shared among the steps is unknown."], "members": [{"member": "Rh(100)", "note": "Rh(MeCp)* has a ligand that touches its Rh only by another atom than the usual C, which is 3.08 Å away. Rh(MeCp)* has a ring that lies on the slab, and holds its Rh by only one carbon, so it's well on the way to splitting. Rh(cyclo[C(CH2)CHCHCHCH])* has a ring that lies on the slab, and holds its Rh by only one carbon, so it's well on the way to splitting. ", "rev-vdW-DF2": 1.1, "r²SCAN+rVV10": 1.27, "optB88-vdW": 1.07, "RPBE": 0.96}, {"member": "Rh(111)", "note": "Rh(cyclo[C(CH2)CHCHCHCH])* has a ring that lies on the slab, and holds its Rh by only one carbon, so it's well on the way to splitting. ", "rev-vdW-DF2": 1.07, "r²SCAN+rVV10": 1.13, "optB88-vdW": 1.09, "RPBE": 1.18}, {"member": "Rh(211)", "note": "Rh(MeCp)* has a ring that lies on the slab, and holds its Rh by only one carbon, so it's well on the way to splitting. Rh(cyclo[C(CH2)CHCHCHCH])* has a ring that lies on the slab, and holds its Rh by only one carbon, so it's well on the way to splitting.", "rev-vdW-DF2": 1.36, "r²SCAN+rVV10": 1.38, "optB88-vdW": 1.43, "RPBE": 1.49}], "agreement": {"margin": 0.05, "all methods but RPBE": {"on_each_member's_sign": {"agree": 3, "disagree": 0}, "on_each_pair's_order": {"agree": 2, "disagree": 0, "too_close_to_tell": 1}}, "all methods": {"on_each_member's_sign": {"agree": 3, "disagree": 0}, "on_each_pair's_order": {"agree": 2, "disagree": 1}}, "r²SCAN+rVV10 against rev-vdW-DF2": {"on_each_member's_sign": {"agree": 3, "disagree": 0}, "on_each_pair's_order": {"agree": 2, "disagree": 0, "too_close_to_tell": 1}, "mean_difference": 0.0833, "mean_absolute_difference_as_percent_of_the_mean_size": 7.1, "mean_absolute_difference_in_changes_between_members_as_percent_of_their_mean_size": 51.7}, "optB88-vdW against rev-vdW-DF2": {"on_each_member's_sign": {"agree": 3, "disagree": 0}, "on_each_pair's_order": {"agree": 2, "disagree": 0, "too_close_to_tell": 1}, "mean_difference": 0.02, "mean_absolute_difference_as_percent_of_the_mean_size": 3.4, "mean_absolute_difference_in_changes_between_members_as_percent_of_their_mean_size": 34.5}, "RPBE against rev-vdW-DF2": {"on_each_member's_sign": {"agree": 3, "disagree": 0}, "on_each_pair's_order": {"agree": 2, "disagree": 0, "too_close_to_tell": 1}, "mean_difference": 0.0333, "mean_absolute_difference_as_percent_of_the_mean_size": 10.8, "mean_absolute_difference_in_changes_between_members_as_percent_of_their_mean_size": 93.1}}}]}